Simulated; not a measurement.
{"molecule": "AlMeBr2", "what": "The cross section and rate for the ionisation of dibromo(methyl)aluminium by electrons, with its polarisability, in the gas", "formula": "CH3AlBr2", "ligands": {"Me": "methyl"}, "about": "Each species is calculated as one molecule in vacuum, in its lowest form found. Molecules are chosen to fill series, and some have never been made.", "series": ["The ions of MMeBr2, in the gas", "The ions of AlBr2X, in the gas", "The ions of AlMeX2, in the gas", "The ions of AlMe₃₋ₙBrₙ, in the gas", "The ions of AlMeBrₙ, in the gas"], "method": {"structure": "The lowest form found of the neutral, a singlet, from starts that the learned potential OrbMol-v2 proposed. It was relaxed in ωB97X-D3(BJ), in PySCF.", "cross_section": "The binary-encounter-Bethe (BEB) model of Kim and Rudd (Phys. Rev. A 50, 3954), a formula with no fitted constant, on the binding and kinetic energies of Hartree–Fock orbitals from PySCF 2.15.1. Those are in def2-TZVP. The level with the largest share (94%) of the orbital that ωB97X-D3(BJ)'s ion lacks is moved to ωB97M-V's vertical ionisation energy, as is any that lies above that, and the others keep Hartree–Fock's energies, which are often too deep. The rates depend strongly on those levels, so they're rougher than the peak. It's the total over all the ions that a collision gives, but leaves out excitation followed by autoionisation. Orbitals of like energies are listed together. Atoms beyond Ne have that basis uncontracted, and SBKJC core potentials, after Huo and Kim (Chem. Phys. Lett. 319, 576). Ionisation from those cores is left out.", "on_G₀W₀'s_levels": "The same sum, on ωB97X-D3(BJ)'s orbitals in that basis, with their binding energies from PySCF's G₀W₀ (density-fitted, by analytic continuation), and with no level moved. Each estimates a band of the photoelectron spectrum, without spin–orbit coupling, though beyond about 20 eV a real band often breaks up into satellites. Levels that DFT puts deeper than 40 eV only keep DFT's energies, and are marked so. A level's make-up is Löwdin's, in the free atoms' orbitals.", "dipole_and_polarisability": "ωB97M-V without its VV10 term, in PySCF, with all electrons in x2c-TZVPPall and diffuse functions. The polarisability is the electronic part alone, from the dipole in small static fields."}, "checks_against_measurements": ["On 13 measured peak cross sections of main-group molecules (etchants, CO2 and halides of Si, Ga, Ge and Sn), BEB on Hartree–Fock's levels is off by a mean of 1.54 Å² (20.6%), and it misses the limits that were set beforehand (20% in values, 50% in their differences, and 85% of those with the right sign). Its mean signed error is -9.8%, and its largest is 3.71 Å². Its differences between related molecules are 38% off, and 10 of the 11 that are clearly not zero have the right sign. On those 13, BEB on G₀W₀'s levels is off by 22.7%, and misses the limits too. On 7 more (alcohols, oxides of nitrogen and C2H2), which are too few to judge, the two are off by 12.5% and 20.6%, or 16.1% and 19.5% with a rough value for SiMe4.", "The rates, and the cross sections away from the peak, aren't checked.", "On 240 measured photoelectron bands up to 20 eV, of 50 small closed-shell molecules with no metal (matched in order), G₀W₀ is off by a mean of 0.24 eV (1.6%) and at most 1.0 eV, which passes the limit of 3% that was set beforehand. On 58 measured first bands of closed shells, many with heavy atoms, G₀W₀ is off by a mean of 0.15 eV (1.3%) and at most 0.5 eV, which passes the limit of 3% that was set beforehand. Radicals' aren't checked.", "On 16 measured polarisabilities (of hydrides, halides, three metallocenes and OsO4), ωB97M-V is off by a mean of 0.31 Å³ (3.6%), which passes the limit of 6% that was set beforehand, as do its trends. It had no case like this one, so this counts as unchecked."], "vertical_ionisation_energy_eV": {"ωB97M-V": 10.6, "PBE0-D3(BJ)": 10.28, "r²SCAN-D4": 10.11, "B2GP-PLYP-D3(BJ)": 10.52, "CCSD(T)": 10.73}, "Hartree–Fock_orbitals_[binding_eV,kinetic_eV,electrons]": [[11.2, 18.6, 2, "moved to the ionisation energy"], [11.4, 21.8, 2], [11.5, 17.6, 2], [12.0, 16.3, 2], [12.8, 18.8, 4], [15.3, 16.7, 2], [15.4, 24.1, 4], [25.7, 32.1, 2], [28.0, 12.9, 4], [305.2, 435.9, 2]], "BEB_cross_section_Å²": {"12 eV": 0.345, "15 eV": 2.3, "20 eV": 5.89, "30 eV": 10.2, "50 eV": 13.1, "70 eV": 13.4, "100 eV": 12.5, "200 eV": 9.41, "500 eV": 5.28, "1000 eV": 3.14}, "its_peak": {"eV": 63, "Å²": 13.4}, "BEB_rate_coefficient_for_Maxwellian_electrons_m³_per_s": {"kT = 2 eV": {"value": 3.2e-16, "with_the_methods'_highest_and_lowest_ionisation_energies": [3.1e-16, 3.6e-16]}, "kT = 3 eV": {"value": 2.9e-15, "with_the_methods'_highest_and_lowest_ionisation_energies": [2.9e-15, 3.1e-15]}, "kT = 5 eV": {"value": 2e-14, "with_the_methods'_highest_and_lowest_ionisation_energies": [2e-14, 2.1e-14]}, "kT = 10 eV": {"value": 1e-13, "with_the_methods'_highest_and_lowest_ionisation_energies": [1e-13, 1e-13]}}, "on_G₀W₀'s_levels": {"G₀W₀_levels_[binding_eV,kinetic_eV,electrons,make-up]": [[10.8, 18.8, 2, "98% Br 4p"], [10.9, 22.6, 2, "64% Br 4p, 30% C 2p"], [11.1, 17.8, 2, "99% Br 4p"], [11.6, 16.4, 2, "87% Br 4p"], [12.1, 19.0, 2, "53% Br 4p, 28% C 2p"], [12.4, 18.7, 2, "86% Br 4p"], [14.6, 15.2, 2, "54% Br 4p, 22% Al 3s"], [14.6, 25.1, 4, "58% C 2p, 36% H 1s"], [22.7, 32.9, 2, "51% C 2s, 37% H 1s"], [24.1, 13.1, 4, "85% Br 4s"], [279.3, 435.5, 2, "99% C 1s", "DFT's"]], "BEB_cross_section_Å²": {"12 eV": 0.495, "15 eV": 2.76, "20 eV": 6.63, "30 eV": 11.3, "50 eV": 14.3, "70 eV": 14.4, "100 eV": 13.5, "200 eV": 10.1, "500 eV": 5.61, "1000 eV": 3.33}, "its_peak": {"eV": 62, "Å²": 14.5}, "BEB_rate_coefficient_for_Maxwellian_electrons_m³_per_s": {"kT = 2 eV": 3.8e-16, "kT = 3 eV": 3.4e-15, "kT = 5 eV": 2.3e-14, "kT = 10 eV": 1.1e-13}, "agreement": "Its first level, at 10.81 eV, is 1% above ωB97M-V's vertical ionisation energy without its spin–orbit shift. Its peak is 8% above that on Hartree–Fock's levels, and its rate at kT = 3 eV is 18% above theirs."}, "in_ωB97M-V": {"dipole_moment_D": 1.92, "mean_polarisability_Å³": 12.0}, "atoms_in_ωB97X-D3(BJ)_Å": "Al 0.000 0.000 0.000; C 0.174 0.355 1.888; H 1.227 0.287 2.180; H -0.176 1.359 2.140; H -0.377 -0.377 2.483; Br -0.053 -2.090 -0.807; Br -0.120 1.649 -1.512", "run_times": ["ωB97X-D3(BJ) relaxations of a neutral species, with its vibrations, and its single points in four functionals and with spin–orbit coupling, and its ions at that structure, its Hartree–Fock orbitals and its dipole in small fields, in PySCF (7 atoms): 711 s on 4 vCPUs (AMD EPYC).", "ωB97X-D3(BJ) single points of a neutral and its cation, with the neutral's Hartree–Fock orbitals and G0W0 levels, in PySCF (7 atoms): 82 s on 4 vCPUs (Intel Xeon)."]}